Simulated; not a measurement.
{"formula": "HfS2", "space_group": "R-3m", "property": "Bader charges", "method": {"name": "r²SCAN+rVV10, with Bader's analysis of the density", "program": "our DFT code", "known_error": "In our tests on over 100 crystals, our DFT code's and VASP's mean charges of an element differed by 0.01 e in the median, and by about 0.3 e at most, in perchlorates, where our DFT code's match a calculation with all the electrons."}, "notes": ["A Bader charge is not an oxidation state: in a salt it's usually smaller, and in an alloy it also counts how the atoms share the space.", "Our own script averages the atoms' charges, and gives any maximum of the density on a bond between two like atoms of a non-metal or metalloid to those atoms.", "The values leave out spin–orbit coupling.", "The remaining notes are on the crystal's structure and ground state.", "The gap in r²SCAN+rVV10 is typically 20 to 30% too narrow, by our tests."], "values": {"mean_charges_e": {"Hf": 2.24, "S": -1.12}, "mean_basin_volumes_Å3": {"Hf": 12.0, "S": 27.9}}, "structure": {"cell": {"a": 3.632, "c": 35.655}, "sites": [["Hf", "6c", 0, 0, 0.0824], ["S", "6c", 0, 0, 0.2106], ["S", "6c", 0, 0, 0.3755]], "relaxed_in": "r²SCAN+rVV10", "starting_structure": "a calculated one from the Alexandria database"}, "ground_state": {"method": "r²SCAN+rVV10", "program": "our DFT code", "energy_above_hull_meV_per_atom": 0, "magnetic_order": "none"}, "run_times": {"this_property": ["Our DFT code, r²SCAN+rVV10 single point with Bader charges (6 atoms, 338 k-points): 12 s on 4 vCPUs (AMD EPYC)."]}}